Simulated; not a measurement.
{"formula": "Pd", "space_group": "Fm-3m", "property": "the elastic constants, and the bulk, shear and Young's moduli, in a hybrid", "method": {"name": "small strains in a hybrid, starting from the crystal as relaxed in r²SCAN0", "program": "dft", "run_in": "r²SCAN0", "in_general": "The crystal is strained slightly along each independent direction, in the hybrid that relaxed it and its own magnetic order. Each cell's atoms are relaxed on a coarse k-mesh, and r²SCAN's change of stress on a fine one corrects for that, except in a magnetic or correlated insulator, or where a strain nearly closes r²SCAN's gap. The moduli are Hill's means at 0 K. The DFT code relaxes the crystal and each strained cell's atoms, and gives the stresses. Our own scripts combine them and fit the constants.", "caveats": ["Those differ slightly, which adds to the error of any difference between the runs, and can by itself fail a check."]}, "caution": "Some of these results are doubtful; see the notes after them.", "values": {"bulk_modulus_in_GPa": null, "shear_modulus_in_GPa": null, "Young's_modulus_in_GPa": null}, "structure": {"cell": {"a": 3.898}, "sites": [["Pd", "4a", 0, 0, 0]], "relaxed_in": "r²SCAN0", "starting_structure": "a measured one from the Crystallography Open Database"}, "notes_on_the_results": {"notes": ["There are no reliable elastic constants in r²SCAN0. A strained cell lies 8.4 meV per atom lower than it would if its stress were linear in the strain, so the stresses give no reliable elastic constants. That can happen where a strain lets an open shell's orbitals or spins settle into another state, or where the crystal is near an instability.", "A linear fit to the stresses all the same gives, in GPa, C₁₁ = 250, C₁₂ = 149, C₄₄ = 15.7 (atoms relaxed under strains of about 2%). Hill's mean of those gives a bulk modulus of 182 GPa and a shear modulus of 25.6 GPa. These numbers may be far off, and don't count as results."]}, "run_times": {"this_calculation": ["r²SCAN relaxation in a fixed cell for the elastic constants (1 atom, 30×30×30 k-mesh, spin-polarised, 1 step): 20 s on 4 vCPUs (Intel Xeon).", "r²SCAN relaxation in a fixed cell for the elastic constants, 2 runs (1 atom, 30×30×30 k-mesh, spin-polarised, 1 step): 26 to 37 s each on 16 vCPUs (Intel Xeon).", "r²SCAN0 relaxation in a fixed cell for the elastic constants, 3 runs (1 atom, 14×14×14 k-mesh, spin-polarised, 1 step): 51 s to 2.9 min each on 16 vCPUs, summing to 6.1 min.", "r²SCAN single point for the elastic constants, 10 runs (1 atom, spin-polarised): from 5 s (14×14×14 k-mesh) to 13 s (16×16×16 k-mesh) on 4 vCPUs (Intel Xeon), summing to 1.7 min.", "r²SCAN single point for the elastic constants, 3 runs (1 atom, 30×30×30 k-mesh, spin-polarised): 16 to 81 s each on 4 vCPUs (Intel Xeon), summing to 2.6 min.", "r²SCAN0 single point for the elastic constants, 2 runs (1 atom, 16×16×16 k-mesh, spin-polarised): 2.5 to 6.0 min each on 16 vCPUs (Intel Xeon).", "Together these used 4.5 vCPU-hours."]}}